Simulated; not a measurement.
{"formula": "Ti2FeNi", "space_group": "P4/mmm", "property": "magnetic ground state among collinear orders", "method": {"name": "r²SCAN", "program": "dft", "known_error": "On metals of V to Ni other than oxides and halides in our tests, it told rightly whether a magnet has a net moment or is an antiferromagnet in 82 of 96, made strong magnets' net moments 14% too large on average, and gave moments to 13 of 22 that have no magnetic order. Its competing phases and elements may have used any of our builds. Put on one zero, their energies agreed within 0.13 meV per atom in nine of ten, but about one magnetic run in fifty ended in another state."}, "notes": ["The moments are spins alone, and a site's is that within a sphere whose radius is about 0.4 of its atom's shortest bond.", "Moments that are too large can reverse the polarisation's sign, as they do in iron.", "r²SCAN puts the magnetic metals Cr, Fe and Co too low in energy beside many of their compounds, so one that has been made can seem unstable, most of all where that element is among its competing phases.", "In our tests r²SCAN made most magnetic metals' net moments too large, a few by over half. A weak moment can be several times too large, and even a large one may not be real."], "caution": "Some of these results are doubtful; see the notes after them.", "structure": {"cell": {"a": 4.191, "c": 3.036}, "sites": [["Ti", "2e", 0, 0.5, 0.5], ["Fe", "1a", 0, 0, 0], ["Ni", "1c", 0.5, 0.5, 0]], "relaxed_in": "r²SCAN", "starting_structure": "a calculated one from the Alexandria database"}, "values": {"magnetic_order": "ferrimagnetic", "kind_of_order_is_decided_in_this_method": true, "net_moment_μB_per_formula_unit": 0.35, "magnetisation_T": 0.077, "site_moments_μB": {"Ti": -0.47, "Fe": 1.63, "Ni": 0.14}, "spin_polarisation_at_fermi_level_percent": -9, "list_of_orders": [{"order": "parallel spins on Fe", "energy_meV_per_magnetic_atom": 0}, {"order": "spins opposed in none of the Fe–Fe pairs at 3.04 Å and 1/4 at 4.19 Å", "energy_meV_per_magnetic_atom": 27}, {"order": "spins opposed in none of the Fe–Fe pairs at 3.04 Å and all at 4.19 Å", "energy_meV_per_magnetic_atom": 38}, {"order": "spins opposed in none of the Fe–Fe pairs at 3.04 Å and half at 4.19 Å", "energy_meV_per_magnetic_atom": 64}, {"order": "spins opposed in all of the Fe–Fe pairs at 3.04 Å and all at 4.19 Å (1.1 μB on Fe)", "energy_meV_per_magnetic_atom": 118}]}, "ground_state": {"method": "r²SCAN", "program": "dft", "energy_above_hull_meV_per_atom": 36}, "notes_on_the_results": {"notes": ["By their coarse meshes of k-points, the list's energies can be several meV off.", "The polarisation is averaged over about 0.1 eV, and is negative since it favours the minority spin.", "The sites' moments are largely cancelled by an opposed spin that is spread over the other atoms and between them.", "This is the lowest state found from 16 collinear starts. The list's distances and energies, per Fe, are from rougher runs with fewer k-points, on the structure relaxed from parallel spins. With the two compared states relaxed and with the full k-points, the best other state of short period whose large spins aren't parallel (spins opposed in none of the pairs at 3.04 Å and all at 4.19 Å) lies 38 meV per Fe higher. An order that turns over less often, as with two layers up and two down, or unevenly, as with one spin in four, lies closer to parallel spins, at +27 meV per Fe in the rougher runs, but isn't counted as the best other state. The list leaves out further states, from +85 up."]}}